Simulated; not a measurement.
{"formula": "La3PdGa5O14", "space_group": "P321", "property": "spin–orbit splittings at the band edges", "method": {"name": "r²SCAN with spin–orbit coupling", "program": "dft", "known_error": "In our tests on 11 semiconductors with no atom heavier than tellurium, r²SCAN's split-off energies were typically 5% under the measured ones (in Carrier and Wei, arXiv:cond-mat/0403409), while its gaps are usually too narrow, and its spin splittings have had only one test against measurement (Sakano et al., arXiv:1205.3005)."}, "notes": ["The bands, and so the gap, were made self-consistent with spin–orbit coupling, with no atom moved.", "Coordinates of k are in the reciprocal axes of the conventional cell.", "The remaining notes are on the crystal's structure and ground state.", "In our tests on compounds of Rh, Ir, Pd, Pt or Au with oxygen or a halogen, the gap in r²SCAN was typically 30 to 50% narrower than HSE06's, which may itself be too wide."], "values": {"r²SCAN_gap_without_the_coupling_eV": 2.27, "r²SCAN_gap_with_the_coupling_eV": 2.23, "valence_top_at": "Γ", "conduction_bottom_at": "near k = (0.33, 0.33, 0.29)", "valence_spin_splitting_meV": 0, "valence_spin_splitting_coefficient_α_eV_Å": "under 0.05", "conduction_spin_splitting_meV": 23}, "structure": {"cell": {"a": 8.23, "c": 5.162}, "sites": [["La", "3e", 0.4221, 0, 0], ["Pd", "1a", 0, 0, 0], ["Ga", "2d", "1/3", "2/3", 0.4696], ["Ga", "3f", 0.7586, 0, 0.5], ["O", "2d", "1/3", "2/3", 0.8193], ["O", "6g", 0.0814, 0.2206, 0.7615], ["O", "6g", 0.1475, 0.6905, 0.305]], "relaxed_in": "r²SCAN", "starting_structure": "a guess, made by putting other elements into another crystal's structure, and relaxing or resizing it with learned potentials"}, "ground_state": {"method": "r²SCAN", "program": "dft", "energy_above_hull_meV_per_atom": 0, "magnetic_order": "none"}, "notes_on_the_results": {"notes": ["Without the coupling, neither edge is a threefold level that lies clear of the other bands, so no split-off energy is given.", "Spins at the valence edge: the band's two branches lie within 1 meV of each other. Near Γ they have no splitting that is linear in k, or one with a coefficient under 0.05 eV Å. The fit gives about 0.026, which is too small to be resolved here.", "Spins at the conduction edge: the band's two branches lie 23 meV apart, with their spins along [0 0 1]. The edge is a valley away from the k-points at which time reversal makes them meet, so it has no linear coefficient. Of such points the band comes nearest to the edge at A, 99 meV higher, near which its branches part by 2αk, with α of 0.62 eV Å along [0 0 1] and next to nothing across it."]}, "run_times": {"this_property": ["r²SCAN+SOC single point with band energies (23 atoms, 36 k-points, with a search for the band edges over many further k-points): 68 s on 16 vCPUs (AMD EPYC)."]}}